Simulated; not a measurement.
{"reaction": "Ti(NMe2)3(OiPr) → TiH(NMe2)3 + Me2CO", "what": "β-Hydride elimination from OiPr in tris(dimethylamido)(isopropoxo)titanium, in the gas", "ligands": {"NMe2": "dimethylamido", "OiPr": "isopropoxo"}, "about": "Each species is calculated as one uncharged molecule in vacuum, in its lowest form found, whatever its form in a real solid, liquid or vapour. Molecules are chosen to fill series, and some have never been made.", "series": ["β-Hydride elimination from OiPr in M(NMe2)3(OiPr), in the gas", "β-Hydride elimination from X in Ti(NMe2)3X, in the gas", "β-Hydride elimination from OiPr in Ti(OiPr)Z3, in the gas"], "method": {"program": "The DFT code, in Gaussian basis sets, with all electrons and scalar relativity (X2C).", "structures": "Shapes, conformers and spins were searched with the learned potential OrbMol-v2. The lowest few of each spin were then relaxed in PBE0-D3(BJ), which also gave the harmonic vibrations. That used x2c-TZVPPall on C and H, and the energies' basis on other atoms.", "energies": "Single points on those structures, each with a search for lower electronic states, in x2c-TZVPPall (quadruple zeta from K on) with added diffuse functions, and with no counterpoise correction. Open shells are unrestricted, and so is a singlet where that lowers it. Each species has the spin that is lowest in ωB97M-V, which is the main method. ωB97M(2) is a double hybrid.", "CCSD(T)": "On restricted Hartree–Fock orbitals, in x2c-TZVPPall, plus MP2's change on going to x2c-QZVPPall with added diffuse functions. Hf to Hg instead have cc-pwCVTZ-PP and cc-pwCVQZ-PP, with core potentials. The valence is correlated, with any shells just under it, and the rest is frozen. It isn't extrapolated to a complete basis.", "thermal_terms": "An ideal gas at 1 bar, of rigid rotors with PBE0-D3(BJ)'s unscaled harmonic vibrations. The entropy of modes under about 100 cm⁻¹ is damped by Grimme's formula. Only one conformer counts, so entropies and free energies of floppy molecules are rough. All the methods share these terms, and the spin–orbit shift.", "charges_and_bond_orders": "Intrinsic charges and spin populations come from the DFT code's own form of intrinsic atomic orbitals, and bond orders are Wiberg–Mayer indices in similar orbitals.", "spin_orbit_coupling": "Only degenerate radicals' first-order lowering is counted, from their PBE0 orbitals, or for a free atom from the DFT code's built-in PBE atom."}, "check_against_measurements": "This kind of step is unchecked, as the check had no such case. On 16 measured enthalpies of reductive elimination (of H2, CH4, SiH4 or a halogen, mostly from groups 13 and 14), ωB97M-V is off by a mean of 11 kJ/mol (3.7%), and passes the marks that were set beforehand.", "check_of_the_search": "Of 139 random reactions that were searched again, with 2.5 times the effort and other random starts, 0 of 263 species and 2 of 32 saddles came out over 4 kJ/mol lower. The largest fall in a barrier was 41 kJ/mol (13%). The reaction enthalpies moved by a mean of 0.1 kJ/mol (0.04%). That leaves out 1 whose repeat hadn't ended.", "products_less_reactants": {"enthalpy_at_298_K_kJ_per_mol": {"ωB97M-V": 205.6, "PBE0-D3(BJ)": 215.4, "r²SCAN-D4": 215.4, "ωB97M(2)": 213.4, "CCSD(T)": 218.4}, "agreement": "The 5 values agree on its sign. They span 13 kJ/mol, or 6% of ωB97M-V's.", "its_parts_kJ_per_mol": {"ωB97M-V electronic energy": 225.4, "spin–orbit shift": 0.0, "PBE0-D3(BJ) zero-point energy": -20.6, "heating to 298 K": 0.8}, "PBE0-D3(BJ)_entropy_at_298_K_J_per_mol_K": 170, "ωB97M-V_Gibbs_energy_at_1_bar_kJ_per_mol": {"298 K": 155, "500 K": 118, "700 K": 81}, "D3(BJ)_dispersion's_part_of_PBE0's_value_kJ_per_mol": 18.3}, "barrier": {"path": "One step, in the reactant's spin, in which a hydrogen moves from the ligand's β carbon to the centre, through a four-membered ring. No other mechanism was searched, and one may be faster.", "no_result": "In 32 tries the learned potential OrbMol-v2 found no saddle point that joins these reactants and products. That doesn't show that there is none."}, "species": [{"species": "Ti(NMe2)3(OiPr)", "name": "tris(dimethylamido)(isopropoxo)titanium", "formula": "C9H25N3OTi", "spin": "singlet", "starts_relaxed": {"by the learned potential": 40, "by DFT, until clearly higher": 2}, "in_PBE0-D3(BJ)": {"bonds_to_the_centre": [{"ligand": "NMe2", "count": 3, "distances_Å": {"Ti–N": 1.899}, "bond_order": 0.96, "relaxed_force_constant_N_per_m": 307, "ligand's_intrinsic_charge_e": -0.32}, {"ligand": "OiPr", "count": 1, "distances_Å": {"Ti–O": 1.805}, "bond_order": 0.92, "relaxed_force_constant_N_per_m": 329, "ligand's_intrinsic_charge_e": -0.41}], "angles_degrees": {"N–Ti–N": [106, 107, 109], "N–Ti–O": [111, 113]}, "centre's_charge_e": {"intrinsic": 1.35, "Bader": 2.16}, "dipole_moment_D": 0.48, "highest_filled_level_eV": -5.86, "orbital_gap_eV": 5.51, "zero_point_energy_kJ_per_mol": 899.6, "entropy_at_298_K_J_per_mol_K": 639, "strongest_harmonic_infrared_bands_[cm⁻¹,km/mol]": [[602, 196], [995, 409], [1210, 349], [1218, 180], [2967, 699]], "atoms_Å": "Ti 0.000 0.000 0.000; C -2.242 -1.241 1.352; N -0.960 -0.604 1.523; C -0.583 -0.479 2.904; H -2.509 -1.300 0.294; H -3.041 -0.689 1.867; H -2.240 -2.265 1.754; H -0.490 -1.463 3.388; H -1.329 0.091 3.478; H 0.377 0.030 2.994; C 1.388 -2.663 0.000; N 1.055 -1.429 -0.658; C 1.558 -1.363 -2.006; H 0.994 -3.532 -0.547; H 0.974 -2.681 1.008; H 2.477 -2.797 0.076; H 2.656 -1.429 -2.030; H 1.167 -2.182 -2.627; H 1.274 -0.422 -2.483; C 2.664 1.334 0.577; N 1.228 1.311 0.606; C 0.660 2.525 1.136; H 3.044 2.161 -0.042; H 3.084 1.468 1.585; H 3.049 0.399 0.171; H -0.432 2.469 1.157; H 0.937 3.406 0.538; H 0.996 2.711 2.167; C -0.613 2.498 -2.663; C -1.688 1.582 -2.107; C -2.760 2.353 -1.358; O -1.122 0.618 -1.272; H 0.142 1.921 -3.201; H -0.118 3.032 -1.848; H -1.040 3.231 -3.350; H -2.163 1.054 -2.946; H -2.313 2.915 -0.534; H -3.268 3.058 -2.019; H -3.501 1.669 -0.944"}}, {"species": "TiH(NMe2)3", "name": "tris(dimethylamido)hydridotitanium", "formula": "C6H19N3Ti", "spin": "singlet", "starts_relaxed": {"by the learned potential": 32, "by DFT, until clearly higher": 1}, "in_PBE0-D3(BJ)": {"bonds_to_the_centre": [{"ligand": "H", "count": 1, "distances_Å": {"Ti–H": 1.736}, "bond_order": 0.77, "relaxed_force_constant_N_per_m": 151, "ligand's_intrinsic_charge_e": -0.39}, {"ligand": "NMe2", "count": 3, "distances_Å": {"Ti–N": 1.88}, "bond_order": 1.03, "relaxed_force_constant_N_per_m": 323, "ligand's_intrinsic_charge_e": -0.28}], "angles_degrees": {"H–Ti–N": [107], "N–Ti–N": [112]}, "centre's_charge_e": {"intrinsic": 1.22, "Bader": 2.03}, "dipole_moment_D": 1.99, "highest_filled_level_eV": -6.28, "orbital_gap_eV": 5.75, "zero_point_energy_kJ_per_mol": 659.5, "entropy_at_298_K_J_per_mol_K": 513, "strongest_harmonic_infrared_bands_[cm⁻¹,km/mol]": [[640, 269], [985, 409], [1647, 376], [2977, 563], [3018, 201]], "atoms_Å": "Ti 0.000 0.000 0.000; H -0.969 1.381 0.409; C 2.142 0.970 1.492; N 1.290 -0.187 1.354; C 1.583 -1.230 2.295; H 3.198 0.719 1.324; H 1.864 1.745 0.768; H 2.057 1.420 2.490; H 0.915 -2.079 2.145; H 1.470 -0.883 3.332; H 2.615 -1.591 2.184; C 2.153 0.474 -2.105; N 0.792 0.356 -1.667; C -0.174 0.581 -2.716; H 2.838 0.292 -1.276; H 2.363 1.473 -2.511; H 2.384 -0.253 -2.896; H -1.195 0.501 -2.327; H -0.074 1.583 -3.151; H -0.069 -0.152 -3.529; C -1.833 -1.741 1.169; N -1.149 -1.486 -0.077; C -1.508 -2.400 -1.125; H -1.544 -1.004 1.927; H -2.922 -1.672 1.055; H -1.597 -2.738 1.566; H -0.964 -2.164 -2.040; H -1.269 -3.437 -0.850; H -2.584 -2.361 -1.345"}}, {"species": "Me2CO", "name": "acetone", "formula": "C3H6O", "smiles": "CC(C)=O", "spin": "singlet"}], "run_times": ["search over shapes, conformers and spins, with the learned potential OrbMol-v2, 3 runs (10 to 39 atoms): 17 to 445 s each on 4 vCPUs (AMD EPYC, Intel Xeon).", "PBE0-D3(BJ) relaxations and vibrations, in the DFT code, 2 runs (29 to 39 atoms): 170 to 714 s each on 16 vCPUs (AMD EPYC).", "single points in four functionals, with PBE0's charges and bond orders, in the DFT code, 2 runs (29 to 39 atoms): 100 to 408 s each on 16 vCPUs (AMD EPYC).", "PBE0-D3(BJ) relaxations and vibrations, in the DFT code (10 atoms): 15 s on 4 vCPUs (AMD EPYC).", "single points in four functionals, with PBE0's charges and bond orders, in the DFT code (10 atoms): 29 s on 4 vCPUs (AMD EPYC).", "CCSD(T) in a triple-zeta basis, and MP2 in a quadruple-zeta one, in the DFT code, 2 runs (29 to 39 atoms): 39 to 105 s each on one H200.", "CCSD(T) in a triple-zeta basis, and MP2 in a quadruple-zeta one, in the DFT code (10 atoms): 11 s on 8 vCPUs (AMD EPYC).", "search for the saddle point, with the learned potential OrbMol-v2 (39 atoms): 2,633 s on 4 vCPUs (AMD EPYC)."]}